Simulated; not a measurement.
{"formula": "NaPuSn2Cl8", "space_group": "P-1", "property": "refractive index and optical absorption", "method": {"name": "r²SCAN+rVV10 by independent particles, moved to HSE06's gap, without excitons, local fields, phonons or spin–orbit coupling", "program": "dft", "known_error": "We have no test on magnets, and in our tests on 54 other crystals with direct gaps over 1.2 eV, it missed the refractive index measured below the gap by 3% on average."}, "notes": ["Spin–orbit coupling, which is left out, splits a partly filled f shell, and may change the gap and this spectrum markedly.", "The onsets share the error of HSE06's gap. We have no test on such magnets, and in our tests on four magnetic dioxides of actinides HSE06 missed the measured gap by 0.3 eV on average.", "Coordinates of k are in the reciprocal axes of the conventional cell.", "The remaining notes are on the crystal's structure and ground state.", "A partly filled 5f shell has several states in r²SCAN, and a calculation can end in one that is up to 0.1 eV per atom above the lowest, with another gap and another ranking of the magnetic orders.", "r²SCAN puts the filled 5f levels of plutonium too high and the empty ones too low, so the real gap may be much wider than r²SCAN's, as it was by 1.5 to 2 eV in our tests of three dioxides.", "With spin–orbit coupling a gap in r²SCAN+rVV10 is usually too narrow, so it needn't be nearer the real one than the gap without.", "r²SCAN+rVV10 can choose the wrong magnetic order, or give one to a crystal that really has none."], "caution": "Some of these results are doubtful; see the notes after them.", "values": {"refractive_index_at_long_wavelengths": 1.84, "electronic_permittivity": 3.37, "refractive_index_at_589_nm": 1.87, "refractive_index_at_589_nm_by_polarisation": {"at 22° from a": 1.84, "at 37° from b": 1.88, "at 33° from c": 1.9}, "birefringence_at_long_wavelengths": 0.053, "birefringence_at_589_nm": 0.058, "abbe_number": 32, "onset_of_direct_absorption_at_1_per_μm_eV": 4.45, "onset_above_band_gap_eV": 1.15, "onset_of_direct_absorption_at_10_per_μm_eV": 5.9, "direct_absorption_at_589_nm_per_μm": 0, "efficiency_of_an_ideal_solar_cell_0.5_μm_thick_by_direct_absorption_percent": 0.5}, "structure": {"cell": {"a": 5.935, "b": 6.584, "c": 8.761, "alpha": 90.19, "beta": 88.84, "gamma": 90.11}, "sites": [["Na", "1a", 0, 0, 0], ["Pu", "1b", 0, 0, 0.5], ["Sn", "2i", 0.4653, 0.4966, 0.7628], ["Cl", "2i", 0.2087, 0.8117, 0.2546], ["Cl", "2i", 0.265, 0.8906, 0.7383], ["Cl", "2i", 0.2499, 0.3404, 0.4553], ["Cl", "2i", 0.2682, 0.3371, 0.0454]], "relaxed_in": "r²SCAN+rVV10", "starting_structure": "a calculated one from the Alexandria database"}, "ground_state": {"method": "r²SCAN+rVV10", "program": "dft", "energy_above_hull_meV_per_atom": 58, "magnetic_order": "ferromagnetic", "kind_of_order_is_decided_in_this_method": false}, "notes_on_the_results": {"notes": ["Every transition is moved up by 2.20 eV, which makes the least direct gap 3.32 eV, as in HSE06. That is also its band gap, to within 0.02 eV.", "The transition across r²SCAN+rVV10's least direct gap, at the zone-boundary point k = (0, 0, 0.5), is forbidden or nearly so: its Kane energy 2|p|²/m is under 0.01 eV. No transition at that point up to 3.0 eV higher has a mean Kane energy of 1 eV.", "Direct absorption that is under 1 per μm, but can still matter in a thick piece, begins at the least direct gap of 3.32 eV.", "Some polarisation reaches 1 per μm at 3.42 eV, but from 3.54 to 4.31 eV none does, and only at 4.49 eV do they all. The first polarisation lies at 40° from b and the last at 42° from a, 79° apart. In between, the strongest absorption falls back to 0.00 per μm, at 4.17 eV.", "Up to 10 eV, the mean ε₂, smoothed by 0.1 eV, has peaks of 0.34 at 4.6 eV, 3.9 at 6.8 eV and 4.8 at 8.8 eV.", "The shift exceeds the gap that it corrects, so the strength of the absorption near the edge is uncertain. Where that absorption is strong, the index is uncertain too, even at long wavelengths. In a magnet one shift for all transitions is crude, and those within an ion's own shell, which colour many such crystals, are missing. With Pu, spin–orbit coupling could lower the edge by anything from almost nothing to about 1.2 eV, and no value from this spectrum is corrected for that. If p, d or f levels of Pu form a band edge, spin–orbit coupling mixes them, which can brighten a weak or forbidden transition, though not one that parity forbids, and can shrink the spread between polarisations. r²SCAN+rVV10 misplaces the f levels of Pu, so the transitions from or to them are unreliable.", "A weaker band lies below the main absorption, and the onset at 1 per μm may be either's.", "The remaining notes are on the crystal's structure and ground state.", "The ground state's moments on plutonium are the spins alone, without the orbital moments that spin–orbit coupling brings. The real moments on plutonium, and their order, may be quite different, or they may vanish.", "The magnetic order is undecided, since the lowest states are too close to rank with confidence."]}, "run_times": {"this_property": ["HSE06 single point with band energies, 2 runs (12 atoms, 24 k-points, bands at 5 k-points, spin-polarised): 7.9 to 14 min each on 16 vCPUs (Intel Xeon).", "PBEsol+U single point, 2 runs (12 atoms, 8 k-points, spin-polarised): 23 to 38 s each on 4 vCPUs (Intel Xeon).", "PBEsol+U search for the lowest filling of the orbitals (12 atoms, 8 k-points, spin-polarised, light settings): 65 s on 4 vCPUs (Intel Xeon).", "r²SCAN+rVV10 single point with independent-particle optics, 2 runs (12 atoms, 120 k-points, spin-polarised): 3.0 min (1 k-point for the optics, 32 empty bands) and 20 min (73 empty bands, k·p interpolation between the k-points) on 16 vCPUs (Intel Xeon).", "Together these used 12 vCPU-hours."]}}